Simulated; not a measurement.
{"compound": "Cu(C5H2F7N2)2", "formula": "C10H4CuF14N4", "g_per_mol": 509.7, "ligands_with_charges_guessed_from_their_bond_lengths": {"C5H2F7N2": "N=C(C(F)=C([NH-])C(F)(F)F)C(F)(F)F, bound by 2 N"}, "crystal": "The start is a measured structure (at 100 K, Victor N. Khrustalev et al., 2012, doi:10.1021/ic300814w; COD 4330574). As it's used here, it's in P-1 and is made of molecules, with 4 C10H4CuF14N4 in a primitive cell.", "method": "Plane-wave PAW DFT in VASP 6.6.1, at 520 eV, without spin–orbit coupling. rev-vdW-DF2 relaxed the crystal, with its cell and in its starting symmetry unless a mode at Γ proved clearly unstable, and the free molecule. r²SCAN-D4, r²SCAN+rVV10 and, in all but the dearest crystals, PBE0-D4 are single points on those structures. The compound is taken to stay this crystal and to evaporate whole: melting, other crystal forms, the loss of a ligand and decomposition weren't calculated, so a value doesn't show that it can be sublimed. Each molecule is in a cube that keeps it over 9 Å from its images, with a dipole correction. The crystal's k-mesh is 2×2×2 for its energies, in a primitive cell of 10.8×12.1×12.9 Å, and repeats over at least 10.5 Å for its relaxation. This crystal has no PBE0-D4, as it would probably have taken over 10 hours on the one machine of 32 CPUs that a run has. No larger or smaller molecule was tried in the vapour. Every method shares rev-vdW-DF2's harmonic vibrations. The crystal has no thermal expansion or disorder, which overstates the entropy of sublimation and the pressure. The gas is ideal, with one conformer and any mirror image. Above its melting point the real pressure is the liquid's, which is lower. The vibrations come from finite differences, of 0.007 Å in the gas and 0.007 Å in the crystal, in a cell of 132 atoms at one k-point, with Phonopy and no dipole–dipole correction. Imaginary modes count as real, and none as under 8 cm⁻¹. By our own approximation, each group that can turn has a weak further spring, so that its entropy tends to a free rotor's and doesn't grow without limit.", "known_errors": ["In a check against measurements, rev-vdW-DF2 met our marks for enthalpies and temperatures, but missed our mark for changes between like compounds. They're mostly halides, carbonyls, cyclopentadienyls and β-diketonates, with no amide or alkoxide. Some vibrations, single points and gases' shapes were redone after its first scores.", "On 69 measured crystals the enthalpy's mean error was 13% in rev-vdW-DF2, 13% in r²SCAN-D4, 19% in r²SCAN+rVV10 and 11% in PBE0-D4, with biases of +8%, +3%, +17% and +3%. Part of that is the measurements', as two of one compound differ by 13% on average, in the 39 that have several. In rev-vdW-DF2 the change between 92 like pairs was off by 14 kJ/mol (81% of its mean size), with the right sign in 40 of the 53 changes of 10 kJ/mol or more.", "On 29, the kelvins at which a measured pressure is reached were off by 8%, 12%, 8% and 12%, in that order of methods, and the pressures by a mean 1.0, 1.6, 1.0 and 1.7 powers of ten. For the 16 metal-organics, hypothetical packings included, log10 of the calculated pressure over the measured one averaged +1.2, +1.9, +0.1 and +2.4, and 9 M(acac)3's entropies of sublimation were 12 to 20% too high, which r²SCAN+rVV10's high enthalpies offset.", "Hypothetical packings were off by 24% in 25 enthalpies and 15% in 6 temperatures, in rev-vdW-DF2. The worst temperature, ZrBr4's, was off by -44%.", "A second DFT program, our DFT code, repeated 44 early crystals' static energies on the same structures. It differed by a mean 1.5% in r²SCAN+rVV10, but was always lower in rev-vdW-DF2: by 4 to 7% for compounds with carbon, and by up to 18% for halides.", "In small crystals, 680 eV (six tested) or finer grids (five) moved the static energies by 0.6% at most. Another 3 Å on the least vacuum and the mesh's least repeat (eleven) moved them by up to 0.3%, or 2% in SbI3. A larger cell for the vibrations moved six crystals' entropies by up to 1.6%, and their lowest optical modes by up to 7%, but in 39 whose first cell had forces of over 0.04 eV/Å it moved the entropy by up to 6%, and in 17 of those a low mode by 10 to 58%. ", "For a random 30 early molecules of over 35 atoms, a longer search of the gas's shapes, from another seed, gained at most 0.6 kJ/mol (0.3% of the static energy). "], "spin": {"net_unpaired_electrons": "1", "about": "The lowest that was found in r²SCAN, for the molecule in its starting shape. It's held in both phases, with the crystal's molecules parallel.", "others_in_kJ_per_mol_above_it": {"3": 187}}, "sublimation": [{"change": "Cu(C5H2F7N2)2, crystal → Cu(C5H2F7N2)2, gas", "static_energy_kJ_per_mol": {"rev-vdW-DF2": 117.7, "r²SCAN-D4": 124.1, "r²SCAN+rVV10": 147.6, "range": "29.9 kJ/mol, 23% of their mean size"}, "enthalpy_at_298_K_kJ_per_mol": {"rev-vdW-DF2": 113.4, "r²SCAN-D4": 119.8, "r²SCAN+rVV10": 143.3, "range": "29.9 kJ/mol, 24% of their mean size"}, "entropy_at_298_K_and_1_bar_J_per_mol_K": 242, "zero_point_change_kJ_per_mol": -2.4}], "vapour_pressure_over_the_crystal": {"°C": [25, 50, 100, 150], "log10_Pa": {"r²SCAN-D4": [-3.3, -1.7, 0.9, 2.8], "r²SCAN+rVV10": [-7.5, -5.5, -2.4, -0.1]}, "K_at_which_it_is_133_Pa_(1_Torr)": {"rev-vdW-DF2": 382, "r²SCAN-D4": 404, "r²SCAN+rVV10": 485, "range": "103 K, 24% of their mean size"}}, "parts_of_the_first_static_energy_kJ_per_mol": {"parting_the_rigid_molecules_in_rev-vdW-DF2": 126.7, "their_relaxing_in_the_gas_in_rev-vdW-DF2": -9.1, "the_D4_term_of_r²SCAN-D4": 70.5}, "in_rev-vdW-DF2": {"mean_bonds_Å": {"measured": {"Cu–N": 1.943}, "relaxed_crystal": {"Cu–N": 1.949}, "gas": {"Cu–N": 1.942}}, "crystal": {"density_g_per_cm3": 2.187, "short_contacts_between_molecules_Å": {"F···H": 2.14, "F···C": 2.98, "F···F": 2.73, "Cu···F": 3.12}, "lowest_optical_modes_at_Γ_cm-1": "18 25 26 28 29 31 32 33 34 36 37 38", "space_group": "P-1", "hall_symbol": "-P 1", "cell_Å_and_degrees": [10.754, 12.065, 12.922, 92.567, 90.051, 112.404], "fractional_sites": "Cu 0.2661 0.4797 0.9520; Cu 0.7381 0.9535 0.5511; F 0.6742 0.6735 0.7846; F 0.8583 0.2763 0.1171; F 0.4224 0.3502 0.6589; F 0.6352 0.4482 0.7007; F 0.5242 0.5371 0.6168; F 0.7452 0.8105 0.9754; F 0.6448 0.8760 0.8576; F 0.5774 0.8630 0.0182; F 0.7545 0.2152 0.9206; F 0.8932 0.1684 0.8201; F 0.8472 0.0931 0.9733; F 0.1221 0.5846 0.2622; F 0.0609 0.3959 0.3016; F 0.9119 0.4618 0.2419; F 0.3022 0.7505 0.4124; F 0.1691 0.1559 0.6992; F 0.3660 0.9194 0.2739; F 0.5774 0.9894 0.2303; F 0.4607 0.7947 0.2215; F 0.2339 0.7529 0.6227; F 0.2763 0.5959 0.5670; F 0.3681 0.6936 0.7125; F 0.1393 0.9182 0.7469; F 0.0646 0.0184 0.8607; F 0.9390 0.8331 0.8118; F 0.1308 0.3529 0.6566; F 0.2011 0.2958 0.5116; F 0.0230 0.3427 0.5104; N 0.3592 0.4340 0.8380; N 0.4133 0.6361 0.9713; N 0.0968 0.3504 0.9105; N 0.1922 0.5003 0.0858; N 0.6509 0.9532 0.4193; N 0.5701 0.8412 0.6046; N 0.8467 0.9136 0.6521; N 0.8808 0.1101 0.5337; C 0.5563 0.6152 0.8361; C 0.9755 0.3401 0.0681; C 0.4725 0.5018 0.7953; C 0.5245 0.6792 0.9178; C 0.9893 0.3008 0.9669; C 0.0727 0.4372 0.1227; C 0.5142 0.4593 0.6925; C 0.6238 0.8077 0.9427; C 0.8705 0.1936 0.9206; C 0.0405 0.4695 0.2325; C 0.4294 0.8117 0.4534; C 0.0432 0.0959 0.6539; C 0.5253 0.8900 0.3898; C 0.4528 0.7907 0.5558; C 0.9670 0.9824 0.6893; C 0.9980 0.1573 0.5829; C 0.4814 0.8989 0.2788; C 0.3323 0.7068 0.6140; C 0.0277 0.9385 0.7780; C 0.0889 0.2876 0.5649; H 0.3083 0.3565 0.7946; H 0.4047 0.6970 0.0256; H 0.0879 0.3104 0.8378; H 0.2481 0.5704 0.1353; H 0.7065 0.0069 0.3633; H 0.5692 0.8152 0.6790; H 0.8031 0.8361 0.6906; H 0.8618 0.1692 0.4878"}, "gas": {"Cu(C5H2F7N2)2": {"search": "The learned potential OrbMol-v2 relaxed 16 shaken starts, with any groups turned, and no other isomer tried. DFT relaxed the shape that it has in the crystal's start, and the potential's lowest. They ended within 0.3 kJ/mol.", "ligand_atoms_at_bonding_distance": "Cu has 4 N", "dipole_D_in_r²SCAN": 0.01, "symmetry_within_0.3_Å": {"symmetry_number": 4, "is_chiral": true}, "lowest_modes_cm-1": "16 20 29 41 42 47 47 63 72 93 106 113", "structure_Å": "Cu 0.000 0.000 0.000; F -3.212 1.545 -3.033; F 3.212 -1.545 3.033; F -1.945 -2.325 -3.423; F -2.190 -0.519 -4.642; F -3.796 -1.160 -3.281; F -2.174 4.030 -2.355; F -3.768 3.384 -0.983; F -1.879 4.164 -0.188; F 1.314 -3.565 3.490; F 0.532 -4.263 1.564; F 2.691 -3.992 1.828; F 3.292 2.424 2.047; F 4.644 0.700 2.135; F 3.279 1.122 3.809; N -0.902 -0.781 -1.532; N -0.957 1.675 -0.223; N 0.366 -1.718 0.827; N 1.493 0.825 0.928; C -2.272 1.093 -2.145; C 2.272 -1.093 2.145; C -1.825 -0.225 -2.296; C -1.835 1.985 -1.159; C 1.343 -2.021 1.662; C 2.317 0.262 1.793; C -2.450 -1.053 -3.421; C -2.425 3.397 -1.181; C 1.480 -3.467 2.146; C 3.394 1.123 2.457; H -0.725 -1.758 -1.777; H -0.743 2.464 0.391; H -0.195 -2.533 0.567; H 1.663 1.827 0.820"}}}, "run_times": ["r²SCAN single point on a molecule, to choose its spin, in VASP, 2 runs (33 atoms): 205 to 242 s each on 16 vCPUs (AMD EPYC).", "rev-vdW-DF2 relaxation of a crystal and its cell in VASP (132 atoms): 2,922 s on 16 vCPUs (AMD EPYC).", "rev-vdW-DF2 force constants of a crystal by finite differences in VASP, 12 runs (132 atoms): 3,721 to 5,614 s each on 16 vCPUs (AMD EPYC).", "phonons and free energies from the force constants, in Phonopy (132 atoms): 5 s on 4 vCPUs (Intel Xeon).", "single points on a crystal, up to r²SCAN+rVV10, in VASP (132 atoms): 4,932 s on 16 vCPUs (Intel Xeon).", "rev-vdW-DF2 single point on a molecule in its crystal's shape, in VASP, 2 runs (33 atoms): 377 to 565 s each on 16 vCPUs (AMD EPYC, Intel Xeon).", "a search of a molecule's shapes, with the learned potential OrbMol-v2 (33 atoms): 38 s on 8 vCPUs (AMD EPYC).", "rev-vdW-DF2 relaxation of a molecule in VASP, 2 runs (33 atoms): 1,427 to 7,264 s each on 16 vCPUs (AMD EPYC, Intel Xeon).", "rev-vdW-DF2 force constants of a molecule by finite differences in VASP, 4 runs (33 atoms): 2,790 to 12,229 s each on 16 vCPUs (AMD EPYC, Intel Xeon).", "single points on a molecule, up to r²SCAN+rVV10, in VASP (33 atoms): 1,041 s on 16 vCPUs (AMD EPYC).", "single points on a molecule, up to PBE0, in VASP (33 atoms): 1,249 s on 16 vCPUs (AMD EPYC)."]}